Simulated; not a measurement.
{"formula": "C10H8CdCl2N2", "space_group": "Pban", "property": "refractive index and optical absorption", "method": {"name": "r²SCAN+rVV10 by independent particles, moved to HSE06's gap, without excitons, local fields, phonons or spin–orbit coupling", "program": "dft", "known_error": "In our tests on 54 crystals with direct gaps over 1.2 eV, it missed the refractive index measured below the gap by 3% on average, while Abbe numbers were about a quarter too high, and absorption near the edge was often only half the measured."}, "notes": ["Local fields would lower the index and the absorption most for light polarised perpendicular to its layers. In our tests on four layered semiconductors, that index less the one within the layers was 0.2 to 0.6 too high, so a large birefringence may be half the real one, and a small one many times too small or of the wrong sign.", "The onsets share the error of HSE06's gap. In our tests on 150 semiconductors to which it gave 1 to 4 eV, HSE06 missed the measured gap by 0.3 eV on average, and was up to about 1 eV too narrow in ionic ones.", "Coordinates of k are in the reciprocal axes of the conventional cell.", "The remaining notes are on the crystal's structure and ground state.", "The gap in r²SCAN+rVV10 is typically 20 to 30% too narrow, by our tests."], "structure": {"origin_choice": 2, "cell": {"a": 11.729, "b": 12.008, "c": 3.721}, "sites": [["N", "4g", 0.0506, 0.25, 0], ["H", "8m", 0.0429, 0.0869, 0.1677], ["H", "8m", 0.1686, 0.5783, 0.1708], ["Cd", "2a", 0.25, 0.25, 0], ["C", "4g", 0.6872, 0.25, 0], ["C", "8m", 0.0079, 0.6585, 0.0904], ["C", "8m", 0.1258, 0.6545, 0.0914], ["Cl", "4j", 0.25, 0.094, 0.5]], "relaxed_in": "r²SCAN+rVV10", "starting_structure": "a measured one from the Crystallography Open Database"}, "values": {"refractive_index_at_long_wavelengths": 1.81, "electronic_permittivity": 3.29, "refractive_index_at_589_nm": 1.86, "refractive_index_at_589_nm_by_polarisation": {"along a": 2.01, "along b": 1.91, "along c": 1.64}, "birefringence_at_long_wavelengths": 0.322, "birefringence_at_589_nm": 0.368, "abbe_number": 24, "onset_of_direct_absorption_at_1_per_μm_eV": 4.31, "onset_above_band_gap_eV": 0.38, "onset_of_direct_absorption_at_10_per_μm_eV": 5.02, "direct_absorption_at_589_nm_per_μm": 0, "efficiency_of_an_ideal_solar_cell_0.5_μm_thick_by_direct_absorption_percent": 0.0}, "ground_state": {"method": "r²SCAN+rVV10", "program": "dft", "energy_above_hull_meV_per_atom": 189, "magnetic_order": "none"}, "notes_on_the_results": {"notes": ["Every transition is moved up by 1.00 eV, which makes the least direct gap 4.24 eV, as in HSE06. The band gap in HSE06 is 3.94 eV, and without phonons nothing is absorbed between the two.", "The transition across r²SCAN+rVV10's least direct gap, at the zone-boundary point k = (0, 0, 0.5), is weak: its Kane energy 2|p|²/m is 0.03 eV, as a mean over polarisations (0.00 along a, 0.00 along b and 0.08 along c). The first transition at that point whose mean Kane energy is 1 eV or more lies 1.10 eV higher.", "Some polarisation reaches 1 per μm at 4.30 eV, and at 4.63 eV all of them do, a spread of 0.34 eV. By axis, it is first reached at 4.63 eV along a, 4.30 eV along b and 4.33 eV along c.", "Up to 11 eV, the mean ε₂, smoothed, has peaks of 7.2 at 5.3 eV, 4.5 at 6.8 eV, 2.4 at 8.0 eV and 2.4 at 9.1 eV."]}, "run_times": {"this_property": ["HSE06 single point with band energies (46 atoms, 12 k-points, bands at 4 k-points): 36 s on 16 vCPUs (AMD EPYC).", "r²SCAN+rVV10 single point with independent-particle optics, 2 runs (46 atoms, 32 k-points): 21 s (1 k-point for the optics, 67 empty bands) and 3.2 min (121 empty bands) on 16 vCPUs (AMD EPYC).", "Together these used 67 vCPU-minutes."]}}